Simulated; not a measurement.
{"formula": "Ba3Ni3Ga8", "space_group": "Immm", "property": "relaxed structure and formation energy", "method": {"name": "r²SCAN", "program": "dft", "known_error": "On alloys and other crystals with few anions or none in our tests, it missed measured formation enthalpies by 0.05 eV per atom and volumes by 1.5% on average. Its competing phases and elements may have used any of our builds. Put on one zero, their energies agreed within 0.13 meV per atom in nine of ten, but about one magnetic run in fifty ended in another state."}, "notes": ["The hull is built from a list of measured and predicted phases of these elements, in the same method. Most of those were relaxed by a learned potential and then loosely by DFT, which in a few left the potential's cell as it was.", "In our tests the cohesive energies of 22 transition metals missed by 0.4 eV per atom on average, and a compound carries its elements' errors in proportion.", "The states at the Fermi level are averaged over about 0.1 eV.", "A label such as Ba1 counts that element's sites, in the structure's order.", "The formation energy is relative to bcc Ba, ferromagnetic fcc Ni and α-Ga.", "Our list of phases has no other structure of this formula, so none was compared."], "caution": "Some of these results are doubtful; see the notes after them.", "values": {"formation_energy_eV_per_atom": -0.373, "energy_above_hull_meV_per_atom": 140, "cohesive_energy_eV_per_atom": 3.43, "band_gap_eV": 0.0, "states_at_fermi_level_per_eV_per_atom": 0.34, "unenhanced_sommerfeld_coefficient_mJ_per_K2_per_mol_of_atoms": 0.81, "density_g_per_cm3": 6.37, "volume_Å3_per_atom": 21.33, "magnetic_order": "none", "dimensions_of_bonding": 3, "is_polar": false, "nearest_neighbours_Å": {"Ni–Ga": 2.36, "Ba–Ni": 3.16, "Ba–Ga": 3.28}, "neighbours": {"Ba1": "12 Ga (8 at 3.66 and 4 at 3.68 Å), 4 Ni at 3.74 Å and 4 Ba (2 at 3.78 and 2 at 4.29 Å)", "Ba2": "4 Ni (2 at 3.16 and 2 at 3.52 Å), 10 Ga (4 at 3.28, 4 at 3.40 and 2 at 3.65 Å) and 1 Ba at 3.78 Å", "Ni1": "4 Ga at 2.60 Å and 4 Ba at 3.16 Å", "Ni2": "6 Ga (2 at 2.36 and 4 at 2.52 Å), 2 Ni at 3.40 Å and 4 Ba (2 at 3.52 and 2 at 3.74 Å)", "Ga1": "3 Ni (2 at 2.52 and 1 at 2.60 Å), 4 Ga (1 at 2.56 and 3 at 2.69 Å) and 3 Ba (2 at 3.28 and 1 at 3.68 Å)", "Ga2": "1 Ni at 2.36 Å, 3 Ga at 2.69 Å and 5 Ba (2 at 3.40, 1 at 3.65 and 2 at 3.66 Å) [2 more Ga at 3.23 Å]"}, "lowest_mixture_of_other_formulas": [{"formula": "BaNi2Ga3", "space_group": "Cmcm", "share_of_atoms": 0.536, "formation_energy_eV_per_atom": -0.483, "structure_is_by_analogy": true}, {"formula": "BaGa2", "space_group": "P6/mmm", "share_of_atoms": 0.375, "formation_energy_eV_per_atom": -0.577, "structure_is_from": "the Materials Project"}, {"formula": "Ni2Ga3", "space_group": "P-3m1", "share_of_atoms": 0.089, "formation_energy_eV_per_atom": -0.426, "structure_is_from": "the Materials Project"}], "energy_above_that_mixture_meV_per_atom": 140}, "structure": {"cell": {"a": 4.286, "b": 11.422, "c": 12.202}, "sites": [["Ba", "2a", 0, 0, 0], ["Ba", "4i", 0, 0, 0.3099], ["Ni", "2d", 0.5, 0, 0.5], ["Ni", "4h", 0, 0.2315, 0.5], ["Ga", "8l", 0, 0.302, 0.1048], ["Ga", "8l", 0, 0.3193, 0.3246]], "relaxed_in": "r²SCAN", "before_relaxation": {"source": "a guess, made by putting other elements into a known structure and scaling its cell", "space_group": "Immm", "cell": {"a": 4.462, "b": 10.299, "c": 13.169}, "sites": [["Ba", "2a", 0, 0, 0], ["Ba", "4i", 0, 0, 0.3228], ["Ni", "2d", 0.5, 0, 0.5], ["Ni", "4h", 0, 0.2307, 0.5], ["Ga", "8l", 0, 0.2822, 0.123], ["Ga", "8l", 0, 0.3651, 0.3248]]}}, "notes_on_the_results": {"notes": ["DFT reaches this structure both by itself and after a learned potential has taken the relaxation's first steps. No distortion of lower symmetry was looked for, except any that an order of spins or orbitals brings, so the crystal may be unstable against one.", "The crystal's relaxation moved far from the starting structure.", "No lower state came from starting with parallel or opposed spins."]}, "run_times": {"relaxation_and_ground_state": ["The learned potential PET-OMat, first guess at the structure, which DFT may not use (14 atoms): 8 s on 4 vCPUs (AMD EPYC).", "r²SCAN single point, 5 runs (14 atoms): from 23 s (144 k-points, light settings) to 38 s (45 k-points, spin-polarised) on 4 vCPUs (Intel Xeon), summing to 2.4 min.", "r²SCAN single point, 9 runs: from 6 s (14 atoms, 135 k-points, spin-polarised, light settings) to 33 s (28 atoms, 80 k-points, spin-polarised, light settings) on 16 vCPUs, summing to 2.1 min.", "r²SCAN relaxation, 3 runs (14 atoms): from 10 s (81 k-points, 3 steps) to 15 s (135 k-points, 6 steps) on 16 vCPUs, summing to 39 s.", "r²SCAN relaxation (14 atoms, 48 k-points, 7 steps): 41 s on 4 vCPUs (Intel Xeon).", "r²SCAN single point with band energies (14 atoms, 160 k-points, bands at 135 k-points): 50 s on 16 vCPUs (Intel Xeon).", "Together these used 71 vCPU-minutes."]}}